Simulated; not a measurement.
{"formula": "LiCl", "space_group": "Fm-3m", "property": "the gap and the moments in a hybrid functional", "method": {"name": "a hybrid functional, starting from the crystal as relaxed in r²SCAN", "program": "dft", "settings": {"hybrid": "PBE0"}, "run_in": "PBE0", "as_run": ["The DFT code calculated the crystal as relaxed in r²SCAN, with no atom moved, in PBE0, which has 25% exact exchange at every range, with the rest of exchange and correlation from PBE."], "in_general": "Bands and any moments are made self-consistent in the hybrid from the ground state's magnetic order, with atoms held and without spin–orbit coupling. The less a crystal screens, the more exact exchange it needs. In our tests against 125 nonmagnetic solids' measured gaps, HSE06 was mostly nearer where PBE0 gave under 5 eV, which averaged 0.5 too wide. PBE0 was nearer above. Beyond 6.5 eV both fell short. The DFT code gives the levels and the moments, and our own scripts find the band edges among them."}, "notes": ["The DFT code calculated the crystal as relaxed in r²SCAN, with no atom moved, in PBE0, which has 25% exact exchange at every range, with the rest of exchange and correlation from PBE."], "values": {"band_gap_by_PBE0_in_eV": 8.5}, "structure": {"cell": {"a": 5.113}, "sites": [["Li", "4a", 0, 0, 0], ["Cl", "4b", 0.5, 0.5, 0.5]], "relaxed_in": "r²SCAN", "starting_structure": "a measured one from the Crystallography Open Database"}, "notes_on_the_results": {"notes": ["Band gap (PBE0): 8.50 eV, direct, at Γ. The valence bands are as high at a point near k = (0.1, 0.1, 0), to within 0.01 eV. r²SCAN's own gap is 7.29 eV, and direct. Here k is in the reciprocal axes of the conventional cell."]}, "run_times": {"this_calculation": ["PBE0 single point with band energies (2 atoms, 5×5×5 k-mesh, bands at 2 k-points): 18 s on 16 vCPUs (Intel Xeon)."]}}